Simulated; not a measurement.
{"series": "infrared bands: on several surfaces: a surface X displaces CO from Ru(chd)(CO)₃", "what_changes": "the surface", "about": "These values are gathered from the members' own records, and the series may have further members that aren't given here. A pair of members is compared in the methods that have both. The methods disagree on it if two put it in opposite orders, each by more than any stated margin, and it's otherwise too close to tell if one is within that margin. Signs are counted likewise. A percentage is null where the mean size is within the margin. Agreement between methods doesn't show that they're right.", "quantities": [{"quantity": "the harmonic wavenumber of the mean C–H stretch of CH on two C and M, after the step, in cm⁻¹", "methods_and_checks": ["Plane-wave PAW DFT on slabs in VASP 6.6.1, with each method's force constants at its own minimum, for the atoms around the named group alone. In the quantity's name, M stands for an added group's central atom, A for one of the face's own atoms other than C, N, O or a chalcogen, and Hal for a halogen. A mean is over r²SCAN+rVV10's modes of that motion, by our code's assignment, whatever their phase or intensity, so neither it nor a highest mode need be where a member's band peaks. The other methods' modes are matched to those. Anharmonicity, which these values lack, lowers a stretch of H by about 4%, or more if it's hydrogen-bonded. Against 27 measured bands of groups on oxides and nitrides, mostly as powders or films, r²SCAN+rVV10's wavenumbers (with anharmonicity for stretches of H, and otherwise harmonic) are a median 1.5% off, or 27 cm⁻¹, with 11 too high. 25 are within 6%, and the worst is 9% off. Of 24 differences of 20 cm⁻¹ or more between like bands, 19 have the right sign, and their median error is 60%. 2 more measured bands couldn't be matched with a calculated one. 1 hadn't finished, and couldn't turn the verdict. That missed our marks, which were a median of 2.5%, nine in ten within 6%, four signs in five, and differences to 50%."], "members": [{"member": "hydroxylated α-Al₂O₃(0001), with 15.3 bridging OH per nm²", "note": "Here it's the mean C–H stretch of CH on two C and Ru.", "r²SCAN+rVV10": 3126.0, "rev-vdW-DF2": 3045.0, "PBEsol": 3053.0}, {"member": "α-cristobalite SiO₂(101) with 4.9 single silanols per nm²", "note": "Here it's the mean C–H stretch of CH on two C and Ru.", "r²SCAN+rVV10": 3137.0, "rev-vdW-DF2": 3057.0, "PBEsol": 3070.0}, {"member": "β-Si₃N₄(0001) with 6.0 NH₂ and 6.0 NH per nm²", "note": "Here it's the mean C–H stretch of CH on two C and Ru.", "r²SCAN+rVV10": 3134.0, "rev-vdW-DF2": 3052.0, "PBEsol": 3070.0}], "agreement": {"margin": 10.0, "all methods": {"on_each_member's_sign": {"agree": 3, "disagree": 0}, "on_each_pair's_order": {"agree": 1, "disagree": 0, "too_close_to_tell": 2}}, "rev-vdW-DF2 against r²SCAN+rVV10": {"on_each_member's_sign": {"agree": 3, "disagree": 0}, "on_each_pair's_order": {"agree": 1, "disagree": 0, "too_close_to_tell": 2}, "mean_difference": -81.0, "mean_absolute_difference_as_percent_of_the_mean_size": 2.6, "mean_absolute_difference_in_changes_between_members_as_percent_of_their_mean_size": null}, "PBEsol against r²SCAN+rVV10": {"on_each_member's_sign": {"agree": 3, "disagree": 0}, "on_each_pair's_order": {"agree": 1, "disagree": 0, "too_close_to_tell": 2}, "mean_difference": -68.0, "mean_absolute_difference_as_percent_of_the_mean_size": 2.2, "mean_absolute_difference_in_changes_between_members_as_percent_of_their_mean_size": null}}}, {"quantity": "the harmonic wavenumber of the mean C–H stretch of CH₂ on two C, after the step, in cm⁻¹", "methods_and_checks": ["Plane-wave PAW DFT on slabs in VASP 6.6.1, with each method's force constants at its own minimum, for the atoms around the named group alone. In the quantity's name, M stands for an added group's central atom, A for one of the face's own atoms other than C, N, O or a chalcogen, and Hal for a halogen. A mean is over r²SCAN+rVV10's modes of that motion, by our code's assignment, whatever their phase or intensity, so neither it nor a highest mode need be where a member's band peaks. The other methods' modes are matched to those. Anharmonicity, which these values lack, lowers a stretch of H by about 4%, or more if it's hydrogen-bonded. Against 27 measured bands of groups on oxides and nitrides, mostly as powders or films, r²SCAN+rVV10's wavenumbers (with anharmonicity for stretches of H, and otherwise harmonic) are a median 1.5% off, or 27 cm⁻¹, with 11 too high. 25 are within 6%, and the worst is 9% off. Of 24 differences of 20 cm⁻¹ or more between like bands, 19 have the right sign, and their median error is 60%. 2 more measured bands couldn't be matched with a calculated one. 1 hadn't finished, and couldn't turn the verdict. That missed our marks, which were a median of 2.5%, nine in ten within 6%, four signs in five, and differences to 50%."], "members": [{"member": "hydroxylated α-Al₂O₃(0001), with 15.3 bridging OH per nm²", "r²SCAN+rVV10": 3021.0, "rev-vdW-DF2": 2940.0, "PBEsol": 2961.0}, {"member": "α-cristobalite SiO₂(101) with 4.9 single silanols per nm²", "r²SCAN+rVV10": 3024.0, "rev-vdW-DF2": 2941.0, "PBEsol": 2962.0}, {"member": "β-Si₃N₄(0001) with 6.0 NH₂ and 6.0 NH per nm²", "r²SCAN+rVV10": 2996.0, "rev-vdW-DF2": 2913.0, "PBEsol": 2927.0}], "agreement": {"margin": 10.0, "all methods": {"on_each_member's_sign": {"agree": 3, "disagree": 0}, "on_each_pair's_order": {"agree": 2, "disagree": 0, "too_close_to_tell": 1}}, "rev-vdW-DF2 against r²SCAN+rVV10": {"on_each_member's_sign": {"agree": 3, "disagree": 0}, "on_each_pair's_order": {"agree": 2, "disagree": 0, "too_close_to_tell": 1}, "mean_difference": -82.3, "mean_absolute_difference_as_percent_of_the_mean_size": 2.7, "mean_absolute_difference_in_changes_between_members_as_percent_of_their_mean_size": 7.1}, "PBEsol against r²SCAN+rVV10": {"on_each_member's_sign": {"agree": 3, "disagree": 0}, "on_each_pair's_order": {"agree": 2, "disagree": 0, "too_close_to_tell": 1}, "mean_difference": -63.7, "mean_absolute_difference_as_percent_of_the_mean_size": 2.1, "mean_absolute_difference_in_changes_between_members_as_percent_of_their_mean_size": 32.1}}}, {"quantity": "the harmonic wavenumber of the highest heavy-atom stretch of CO on M, after the step, in cm⁻¹", "methods_and_checks": ["Plane-wave PAW DFT on slabs in VASP 6.6.1, with each method's force constants at its own minimum, for the atoms around the named group alone. In the quantity's name, M stands for an added group's central atom, A for one of the face's own atoms other than C, N, O or a chalcogen, and Hal for a halogen. A mean is over r²SCAN+rVV10's modes of that motion, by our code's assignment, whatever their phase or intensity, so neither it nor a highest mode need be where a member's band peaks. The other methods' modes are matched to those. Anharmonicity, which these values lack, lowers a stretch of H by about 4%, or more if it's hydrogen-bonded. Against 27 measured bands of groups on oxides and nitrides, mostly as powders or films, r²SCAN+rVV10's wavenumbers (with anharmonicity for stretches of H, and otherwise harmonic) are a median 1.5% off, or 27 cm⁻¹, with 11 too high. 25 are within 6%, and the worst is 9% off. Of 24 differences of 20 cm⁻¹ or more between like bands, 19 have the right sign, and their median error is 60%. 2 more measured bands couldn't be matched with a calculated one. 1 hadn't finished, and couldn't turn the verdict. That missed our marks, which were a median of 2.5%, nine in ten within 6%, four signs in five, and differences to 50%."], "members": [{"member": "hydroxylated α-Al₂O₃(0001), with 15.3 bridging OH per nm²", "note": "Here it's the highest heavy-atom stretch of CO on Ru.", "r²SCAN+rVV10": 2023.0, "rev-vdW-DF2": 1963.0, "PBEsol": 1985.0}, {"member": "α-cristobalite SiO₂(101) with 4.9 single silanols per nm²", "note": "Here it's the highest heavy-atom stretch of CO on Ru.", "r²SCAN+rVV10": 1998.0, "rev-vdW-DF2": 1942.0, "PBEsol": 1962.0}, {"member": "β-Si₃N₄(0001) with 6.0 NH₂ and 6.0 NH per nm²", "note": "Here it's the highest heavy-atom stretch of CO on Ru.", "r²SCAN+rVV10": 2017.0, "rev-vdW-DF2": 1958.0, "PBEsol": 1977.0}], "agreement": {"margin": 10.0, "all methods": {"on_each_member's_sign": {"agree": 3, "disagree": 0}, "on_each_pair's_order": {"agree": 2, "disagree": 0, "too_close_to_tell": 1}}, "rev-vdW-DF2 against r²SCAN+rVV10": {"on_each_member's_sign": {"agree": 3, "disagree": 0}, "on_each_pair's_order": {"agree": 2, "disagree": 0, "too_close_to_tell": 1}, "mean_difference": -58.3, "mean_absolute_difference_as_percent_of_the_mean_size": 2.9, "mean_absolute_difference_in_changes_between_members_as_percent_of_their_mean_size": 16.0}, "PBEsol against r²SCAN+rVV10": {"on_each_member's_sign": {"agree": 3, "disagree": 0}, "on_each_pair's_order": {"agree": 2, "disagree": 0, "too_close_to_tell": 1}, "mean_difference": -38.0, "mean_absolute_difference_as_percent_of_the_mean_size": 1.9, "mean_absolute_difference_in_changes_between_members_as_percent_of_their_mean_size": 16.0}}}, {"quantity": "the harmonic wavenumber of the mean scissor of CH₂ on two C, after the step, in cm⁻¹", "methods_and_checks": ["Plane-wave PAW DFT on slabs in VASP 6.6.1, with each method's force constants at its own minimum, for the atoms around the named group alone. In the quantity's name, M stands for an added group's central atom, A for one of the face's own atoms other than C, N, O or a chalcogen, and Hal for a halogen. A mean is over r²SCAN+rVV10's modes of that motion, by our code's assignment, whatever their phase or intensity, so neither it nor a highest mode need be where a member's band peaks. The other methods' modes are matched to those. Anharmonicity, which these values lack, lowers a stretch of H by about 4%, or more if it's hydrogen-bonded. Against 27 measured bands of groups on oxides and nitrides, mostly as powders or films, r²SCAN+rVV10's wavenumbers (with anharmonicity for stretches of H, and otherwise harmonic) are a median 1.5% off, or 27 cm⁻¹, with 11 too high. 25 are within 6%, and the worst is 9% off. Of 24 differences of 20 cm⁻¹ or more between like bands, 19 have the right sign, and their median error is 60%. 2 more measured bands couldn't be matched with a calculated one. 1 hadn't finished, and couldn't turn the verdict. That missed our marks, which were a median of 2.5%, nine in ten within 6%, four signs in five, and differences to 50%."], "members": [{"member": "hydroxylated α-Al₂O₃(0001), with 15.3 bridging OH per nm²", "r²SCAN+rVV10": 1481.0, "rev-vdW-DF2": 1439.0, "PBEsol": 1426.0}, {"member": "α-cristobalite SiO₂(101) with 4.9 single silanols per nm²", "r²SCAN+rVV10": 1485.0, "rev-vdW-DF2": 1443.0, "PBEsol": 1431.0}, {"member": "β-Si₃N₄(0001) with 6.0 NH₂ and 6.0 NH per nm²", "r²SCAN+rVV10": 1492.0, "rev-vdW-DF2": 1450.0, "PBEsol": 1432.0}], "agreement": {"margin": 10.0, "all methods": {"on_each_member's_sign": {"agree": 3, "disagree": 0}, "on_each_pair's_order": {"agree": 0, "disagree": 0, "too_close_to_tell": 3}}, "rev-vdW-DF2 against r²SCAN+rVV10": {"on_each_member's_sign": {"agree": 3, "disagree": 0}, "on_each_pair's_order": {"agree": 1, "disagree": 0, "too_close_to_tell": 2}, "mean_difference": -42.0, "mean_absolute_difference_as_percent_of_the_mean_size": 2.8, "mean_absolute_difference_in_changes_between_members_as_percent_of_their_mean_size": null}, "PBEsol against r²SCAN+rVV10": {"on_each_member's_sign": {"agree": 3, "disagree": 0}, "on_each_pair's_order": {"agree": 0, "disagree": 0, "too_close_to_tell": 3}, "mean_difference": -56.3, "mean_absolute_difference_as_percent_of_the_mean_size": 3.8, "mean_absolute_difference_in_changes_between_members_as_percent_of_their_mean_size": null}}}]}